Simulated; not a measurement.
{"material": "amorphous SiO₂/largely crystalline HfO₂ with an oxide layer of 75% B and 25% Tm", "family": "dipole layers between amorphous silica and largely crystalline hafnia", "design": {"dopant": "Tm", "codopant": "B", "share": 75}, "added_cations_1e14_per_cm2": {"B": 5.44, "Tm": 1.81}, "method": "Learned potentials made this structure. NEP89 quenched the two films, and PET-MAD relaxed them, and then, with every mass set to 25 u, melted the middle of the stack at 5000 K, held it at 3200 K for 4.5 ps, cooled it to 1400 K in 9 ps and then to 100 K, and relaxed it. r²SCAN in our DFT code at 500 eV (PAW, Γ point, dipole correction) then relaxed it for up to 12 steps, towards 0.12 eV/Å. Atoms tagged 0 stayed where the potentials put them, and those tagged 2 moved as one body. The undoped stacks' and crystalline oxides' values were calculated beforehand in our DFT code, with the same PAW files. A threshold shift is the vacuum step of a blank, which is the same stack with a layer of HfO₂, less this stack's. The learned potential is poor for open 4f shells, so it melted Lu in place of Tm, and only the DFT relaxation tells the two apart. There Tm is trivalent, with its 4f electrons held in the core, so their levels are left out of the gap.", "check_against_measurements": "This method missed its check: for six elements, differences between mean shifts were 0.32 V off, where 0.25 was allowed and predicting no change gives 0.44. That supports a large change's direction, and not its size. The other quantities are unchecked. No measured shift was compared for B. No measured shift was compared for Tm.", "limits": "There is no silicon channel, gate metal or fixed charge, and the layer was put at the interface by hand. The potentials have no explicit long-range electrostatics. PET-MAD's energies favour large dipoles more than r²SCAN's do, so it probably exaggerates differences between layers. The slab's free faces can set its gap. The melt's height is fixed by an assumed volume for each oxide, which the added thickness mostly repeats.", "note": "This is one small glass. Its step scatters from glass to glass by 0.6 to 1.2 V, depending on the layer, so only the mean of many is a prediction. A state's shares are as our DFT code divides it among the atoms, and another division would give other shares.", "caution": "Some of these results are doubtful; see the notes after them.", "zero_of_the_shifts": "The blank only adds HfO₂ to HfO₂, which should shift nothing, yet its vacuum step lies 0.26 ± 0.05 V from that of the stack with no layer, for an unknown cause. So the zero of these shifts is unsure by about that much, and those from the blank were mostly more negative than the measured ones. This layer's mean shift is negative from the blank and positive from the stack with no layer, so the calculation doesn't show which way it moves a threshold.", "threshold_shift_of_all_cells_V": {"mean": -0.228, "standard_error": 0.086, "cells": 127, "mean_from_the_stack_with_no_layer": 0.036}, "r2SCAN": {"vacuum_step_hafnia_less_silica_eV": -0.62, "slab_gap_eV": 4.284, "highest_filled_state_shares": {"O": 0.94, "Si": 0.0, "Hf": 0.05, "B": 0.0, "Tm": 0.0}, "lowest_empty_state_shares": {"O": 0.41, "Si": 0.0, "Hf": 0.57, "B": 0.01, "Tm": 0.0}, "threshold_shift_V": -0.33, "largest_force_left_eV_per_angstrom": 0.114, "dopants": {"B": {"effective_coordination_number": 2.91, "oxygen_bond_angstrom": 1.369, "share_of_its_oxygens_on_Si": 0.0, "share_of_its_oxygens_on_Hf": 0.8}, "Tm": {"effective_coordination_number": 4.24, "oxygen_bond_angstrom": 2.13, "share_of_its_oxygens_on_Si": 0.44, "share_of_its_oxygens_on_Hf": 0.44}}, "Si_O_Si_bridges": 46, "oxygens_on_one_Si": 4, "O_O_bonds": 0}, "structure_from_the_learned_potentials": {"cell_angstrom": [10.5, 10.5, 29.0], "elements": "O O O O Si O O Si O O O Si O O Si O O Si O O O O O O O O O O Si O Si O Si O O Si O Si O O O O Si O Si O O Si O O Si Si Si O O Si O O O O O Si Si O Si Si O Si Si Si O O O O O O O O O O Hf Hf Hf Hf Hf O Hf O O Hf Hf O O O O O O O O Hf O O O Hf Hf O Hf O O Hf Hf O Hf O O Hf O O O O O O Hf O O Hf Hf Hf O O Hf Hf Hf O Hf O O O O O O O O O O O B Tm O B O O O O B O O B O B Tm O B O", "tags": "01000010101100001000110010110110011101110110101010101000111111100011011021212121222121112212122222112212122111122221211112211211211122221111122111111111111111111111", "positions_angstrom": [[1.927, 1.31, 7.772], [9.03, 7.319, 12.632], [3.949, 4.829, 6.001], [0.362, 1.265, 5.651], [1.901, 1.433, 6.139], [4.692, 8.739, 5.517], [6.661, 6.305, 12.402], [2.369, 4.428, 6.131], [0.231, 3.669, 12.04], [0.579, 6.617, 7.575], [8.459, 3.648, 13.619], [5.43, 5.468, 11.655], [9.398, 4.539, 7.352], [5.057, 4.369, 8.202], [8.849, 8.543, 6.196], [2.846, 0.21, 5.625], [1.3, 9.477, 12.25], [0.757, 1.27, 8.888], [10.086, 7.746, 5.475], [2.122, 8.178, 5.996], [7.463, 8.955, 14.013], [8.604, 4.869, 11.367], [7.41, 8.107, 5.564], [7.438, 3.297, 8.577], [5.213, 2.728, 10.108], [5.612, 6.641, 6.81], [4.946, 7.913, 9.639], [2.517, 8.227, 10.415], [5.364, 5.053, 6.771], [4.064, 2.594, 15.342], [4.146, 2.916, 11.337], [6.166, 9.104, 7.635], [8.04, 3.655, 7.1], [2.675, 3.538, 10.954], [0.499, 5.028, 9.727], [8.954, 8.48, 9.436], [9.86, 1.13, 8.084], [8.941, 8.739, 13.494], [4.166, 1.373, 11.881], [0.576, 2.548, 9.773], [2.357, 2.89, 5.577], [8.429, 9.963, 10.038], [8.179, 6.42, 11.582], [6.804, 4.389, 6.29], [1.071, 3.775, 10.65], [1.598, 4.3, 7.586], [4.577, 9.214, 11.891], [5.981, 8.136, 6.327], [6.674, 0.385, 11.78], [1.528, 5.65, 5.376], [5.14, 0.158, 11.323], [9.491, 1.085, 6.497], [6.069, 3.82, 9.298], [8.904, 10.156, 6.045], [3.611, 9.394, 7.823], [0.962, 7.053, 6.057], [4.848, 4.082, 12.28], [10.457, 8.33, 10.034], [8.108, 7.266, 10.184], [1.181, 0.052, 9.851], [6.2, 5.106, 10.284], [8.267, 0.39, 11.427], [3.999, 7.979, 10.96], [8.875, 8.168, 7.771], [4.966, 9.235, 8.714], [0.256, 5.11, 8.09], [4.21, 6.535, 11.672], [9.095, 3.486, 12.149], [3.306, 9.262, 6.223], [1.203, 9.163, 10.69], [5.09, 0.013, 9.699], [8.444, 2.309, 6.277], [2.568, 6.562, 23.562], [2.567, 0.212, 19.957], [2.564, 1.313, 23.565], [7.431, 0.108, 17.835], [6.066, 9.003, 23.62], [6.139, 3.535, 16.231], [4.313, 1.353, 21.61], [6.134, 5.364, 19.975], [9.566, 5.191, 22.09], [4.316, 2.606, 23.195], [0.817, 7.855, 23.192], [0.766, 1.458, 19.44], [7.815, 7.856, 23.192], [0.876, 8.24, 17.736], [0.675, 6.903, 19.42], [6.525, 8.001, 16.551], [7.815, 1.355, 21.61], [0.816, 2.605, 23.193], [0.647, 7.171, 16.057], [2.567, 9.003, 23.624], [4.104, 8.233, 17.894], [0.818, 4.077, 21.804], [0.812, 1.354, 21.608], [2.566, 3.754, 23.622], [9.565, 6.56, 23.562], [7.813, 6.605, 21.608], [4.388, 5.452, 18.039], [2.456, 9.454, 18.246], [6.064, 6.562, 23.562], [9.566, 3.751, 23.616], [2.45, 7.999, 19.75], [2.568, 10.441, 22.096], [8.516, 4.348, 15.479], [6.066, 1.313, 23.565], [6.066, 5.192, 22.091], [9.448, 7.97, 19.393], [2.528, 2.729, 19.398], [7.961, 6.797, 19.601], [4.309, 1.556, 19.422], [7.816, 9.328, 21.804], [6.066, 10.442, 22.095], [9.567, 9.0, 23.616], [6.067, 3.753, 23.619], [7.809, 1.086, 19.486], [4.314, 6.603, 21.605], [5.955, 0.109, 19.965], [6.148, 7.947, 19.473], [9.618, 0.236, 19.992], [7.029, 5.979, 15.431], [4.316, 4.076, 21.805], [4.316, 7.854, 23.192], [4.268, 0.236, 17.932], [4.136, 7.93, 14.502], [7.816, 2.606, 23.193], [5.872, 9.386, 18.082], [6.161, 4.245, 18.261], [4.316, 9.326, 21.806], [6.242, 2.57, 19.344], [2.639, 4.392, 18.211], [4.257, 6.922, 19.477], [9.568, 10.441, 22.093], [0.82, 9.328, 21.806], [2.566, 5.191, 22.092], [7.816, 4.078, 21.803], [9.283, 2.618, 19.445], [2.3, 6.532, 15.192], [0.268, 3.242, 17.88], [9.563, 5.486, 19.935], [4.381, 3.03, 17.674], [9.566, 1.309, 23.565], [0.815, 6.602, 21.608], [2.592, 5.442, 19.935], [9.714, 5.847, 15.635], [1.973, 3.196, 16.335], [2.952, 7.742, 15.048], [6.087, 7.54, 14.291], [1.199, 5.767, 17.721], [2.698, 2.353, 15.401], [8.366, 3.768, 17.576], [10.116, 8.677, 14.636], [10.132, 3.058, 15.603], [2.066, 1.455, 14.687], [6.97, 6.723, 16.598], [2.166, 8.832, 15.501], [9.178, 10.112, 12.558], [4.889, 3.016, 16.33], [8.696, 2.003, 11.472], [0.579, 3.126, 16.496], [1.206, 10.146, 14.158], [1.181, 0.506, 17.819], [9.406, 3.332, 18.313], [7.314, 6.063, 17.752]]}, "structure_after_r2SCAN": {"cell_angstrom": [10.5, 10.5, 29.0], "elements": "O O O O Si O O Si O O O Si O O Si O O Si O O O O O O O O O O Si O Si O Si O O Si O Si O O O O Si O Si O O Si O O Si Si Si O O Si O O O O O Si Si O Si Si O Si Si Si O O O O O O O O O O Hf Hf Hf Hf Hf O Hf O O Hf Hf O O O O O O O O Hf O O O Hf Hf O Hf O O Hf Hf O Hf O O Hf O O O O O O Hf O O Hf Hf Hf O O Hf Hf Hf O Hf O O O O O O O O O O O B Tm O B O O O O B O O B O B Tm O B O", "tags": "01000010101100001000110010110110011101110110101010101000111111100011011021212121222121112212122222112212122111122221211112211211211122221111122111111111111111111111", "positions_angstrom": [[1.927, 1.31, 7.772], [8.964, 7.329, 12.437], [3.949, 4.829, 6.001], [0.362, 1.265, 5.651], [1.901, 1.433, 6.139], [4.692, 8.739, 5.517], [6.642, 6.281, 12.289], [2.369, 4.428, 6.131], [0.103, 3.66, 12.017], [0.579, 6.617, 7.575], [8.033, 3.64, 13.288], [5.405, 5.436, 11.618], [9.398, 4.539, 7.352], [5.057, 4.369, 8.202], [8.849, 8.543, 6.196], [2.846, 0.21, 5.625], [1.098, 9.382, 12.264], [0.757, 1.27, 8.888], [10.086, 7.746, 5.475], [2.122, 8.178, 5.996], [7.1, 8.829, 13.68], [8.585, 4.876, 11.149], [7.41, 8.107, 5.564], [7.438, 3.297, 8.577], [5.155, 2.716, 10.091], [5.612, 6.641, 6.81], [4.895, 7.906, 9.634], [2.47, 8.239, 10.45], [5.364, 5.053, 6.771], [3.416, 2.741, 14.822], [4.087, 2.91, 11.33], [6.166, 9.104, 7.635], [8.04, 3.655, 7.1], [2.618, 3.555, 10.987], [0.501, 5.04, 9.722], [8.902, 8.476, 9.411], [9.86, 1.13, 8.084], [8.626, 8.662, 13.348], [4.099, 1.366, 11.86], [0.577, 2.562, 9.75], [2.357, 2.89, 5.577], [8.361, 9.941, 10.024], [8.103, 6.395, 11.436], [6.804, 4.389, 6.29], [1.014, 3.78, 10.669], [1.598, 4.3, 7.586], [4.582, 9.198, 11.896], [5.981, 8.136, 6.327], [6.614, 0.455, 11.751], [1.528, 5.65, 5.376], [5.094, 0.17, 11.324], [9.491, 1.085, 6.497], [6.047, 3.782, 9.284], [8.904, 10.156, 6.045], [3.611, 9.394, 7.823], [0.962, 7.053, 6.057], [4.81, 4.072, 12.257], [10.403, 8.313, 9.991], [8.004, 7.255, 10.051], [1.138, 0.044, 9.866], [6.143, 5.085, 10.241], [8.195, 0.401, 11.379], [3.956, 7.986, 10.958], [8.875, 8.168, 7.771], [4.966, 9.235, 8.714], [0.256, 5.11, 8.09], [4.222, 6.568, 11.735], [8.958, 3.486, 11.986], [3.306, 9.262, 6.223], [1.12, 9.142, 10.696], [5.054, 0.004, 9.703], [8.444, 2.309, 6.277], [1.933, 6.188, 23.16], [1.915, -0.125, 19.536], [1.928, 0.939, 23.163], [6.81, -0.198, 17.435], [5.43, 8.628, 23.219], [5.582, 3.337, 15.782], [3.678, 0.978, 21.209], [5.55, 4.993, 19.576], [8.931, 4.817, 21.689], [3.681, 2.231, 22.793], [0.182, 7.48, 22.791], [0.139, 1.118, 19.038], [7.179, 7.481, 22.791], [0.134, 7.97, 17.445], [0.042, 6.577, 19.068], [5.934, 7.781, 16.177], [7.18, 0.981, 21.208], [0.181, 2.23, 22.792], [0.026, 6.93, 15.775], [1.931, 8.629, 23.223], [3.498, 7.928, 17.527], [0.182, 3.702, 21.403], [0.177, 0.98, 21.207], [1.931, 3.38, 23.221], [8.929, 6.185, 23.161], [7.178, 6.23, 21.206], [3.763, 5.15, 17.678], [1.809, 9.138, 17.773], [5.429, 6.187, 23.161], [8.931, 3.376, 23.214], [1.819, 7.666, 19.33], [1.933, 10.067, 21.694], [7.817, 4.181, 15.19], [5.43, 0.938, 23.163], [5.43, 4.817, 21.69], [8.807, 7.624, 19.145], [1.941, 2.396, 18.972], [7.323, 6.441, 19.205], [3.674, 1.215, 19.035], [7.18, 8.954, 21.403], [5.431, 10.067, 21.693], [8.931, 8.625, 23.214], [5.431, 3.379, 23.218], [7.192, 0.758, 19.085], [3.678, 6.228, 21.204], [5.338, -0.243, 19.57], [5.526, 7.599, 19.087], [8.996, -0.106, 19.576], [6.333, 5.808, 14.974], [3.68, 3.702, 21.404], [3.68, 7.479, 22.791], [3.658, -0.054, 17.532], [3.579, 8.091, 14.303], [7.181, 2.231, 22.792], [5.246, 9.091, 17.727], [5.539, 3.92, 17.878], [3.681, 8.952, 21.404], [5.589, 2.226, 18.932], [2.027, 4.087, 17.831], [3.61, 6.624, 19.093], [8.932, 10.067, 21.691], [0.184, 8.953, 21.404], [1.931, 4.816, 21.691], [7.18, 3.703, 21.402], [8.686, 2.274, 19.061], [1.737, 6.624, 14.829], [-0.343, 3.04, 17.528], [8.929, 5.103, 19.493], [3.791, 2.764, 17.174], [8.931, 0.935, 23.164], [0.18, 6.228, 21.206], [1.937, 5.1, 19.556], [9.037, 5.663, 15.398], [1.316, 3.112, 15.924], [2.428, 7.818, 14.886], [5.53, 7.58, 13.95], [0.635, 5.517, 17.326], [2.07, 2.424, 14.909], [7.738, 3.487, 17.256], [9.67, 8.549, 14.587], [9.464, 2.858, 15.262], [1.481, 1.543, 14.145], [6.307, 6.472, 16.179], [1.714, 8.864, 15.549], [9.022, 10.125, 12.588], [4.288, 2.912, 15.851], [8.672, 1.979, 11.311], [-0.078, 2.972, 16.137], [0.681, 10.133, 14.117], [0.55, 0.252, 17.368], [8.799, 3.077, 17.985], [6.66, 5.761, 17.3]]}, "notes_on_the_results": {"known_limit": "Where our DFT code holds a lanthanide's 4f shell in the core, it uses pslibrary's PAW files with an added f projector. That projector was set by agreement with VASP, so a repeat in VASP isn't wholly independent. "}, "run_times": ["melt and quench of 2 cells with the learned potential PET-MAD, 64 runs (164 atoms): 2,099 to 4,952 s each on 4 vCPUs (AMD EPYC, Intel Xeon).", "r²SCAN relaxation in our DFT code, 128 runs (164 atoms): 104 to 811 s each on 16 vCPUs (AMD EPYC, Intel Xeon).", "HSE06 single point in our DFT code, 4 runs (164 atoms): 453 to 1,046 s each on 16 vCPUs (AMD EPYC, Intel Xeon)."]}